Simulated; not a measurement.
{"material": "amorphous SiO₂/largely crystalline HfO₂ with an oxide layer of 50% Ta and 50% W, at 3.6×10¹⁴ cations/cm²", "family": "thinner and thicker dipole layers between amorphous silica and largely crystalline hafnia", "design": {"dopant": "W", "codopant": "Ta", "share": 50, "cations": 4}, "added_cations_1e14_per_cm2": {"Ta": 1.81, "W": 1.81}, "method": "Learned potentials made this structure. NEP89 quenched the two films, and PET-MAD relaxed them, and then, with every mass set to 25 u, melted the middle of the stack at 5000 K, held it at 3200 K for 4.5 ps, cooled it to 1400 K in 9 ps and then to 100 K, and relaxed it. r²SCAN at 500 eV (PAW, Γ point, dipole correction) then relaxed it for up to 12 steps, towards 0.12 eV/Å. Atoms tagged 0 stayed where the potentials put them, and those tagged 2 moved as one body. The undoped stacks' and crystalline oxides' values were calculated beforehand in the DFT code, with the same PAW files. A threshold shift is the vacuum step of a blank, which is the same stack with a layer of HfO₂, less this stack's. The blank's layer has as many cations as this one. What HSE06 adds to the blank is taken from a blank with eight. No cell was tested for whether bonds still join the silica to the hafnia.", "check_against_measurements": "At this dose the method failed its check. With La, Al and Y, mean shifts from the blank were 0.165 V off, where predicting no shift gives 0.166, though the three came out in the measured order. From the stack with no layer, which wasn't the check's zero, they were 0.05 V off. The measured values were interpolated or scaled from other doses, and the other elements and quantities are unchecked at this one. Measured with Ta alone, in other stacks: about +0.1 V from a cap of unknown dose (Sato et al., VLSI Symposium 2008). No measured shift was compared for W.", "limits": "There is no silicon channel, gate metal or fixed charge, and the layer was put at the interface by hand. The potentials have no explicit long-range electrostatics. PET-MAD's energies favour large dipoles more than r²SCAN's do, so it probably exaggerates differences between layers. The slab's free faces can set its gap. The melt's height is fixed by an assumed volume for each oxide, which the added thickness mostly repeats.", "note": "This is one small glass. Its step scatters from glass to glass by 0.6 to 1.2 V, depending on the layer, so only the mean of many is a prediction. A state's shares are as the DFT code divides it among the atoms, and another division would give other shares.", "zero_of_the_shifts": "The blank only adds HfO₂ to HfO₂, which should shift nothing, yet its vacuum step lies 0.21 ± 0.05 V from that of the stack with no layer, for an unknown cause. So the zero of these shifts is unsure by about that much, and those from the blank were mostly more negative than the measured ones. This layer's mean shift is negative from the blank and positive from the stack with no layer, so the calculation doesn't show which way it moves a threshold.", "threshold_shift_of_all_cells_V": {"mean": -0.165, "standard_error": 0.078, "cells": 126, "mean_from_the_stack_with_no_layer": 0.047}, "r2SCAN": {"vacuum_step_hafnia_less_silica_eV": -1.508, "slab_gap_eV": 3.557, "highest_filled_state_shares": {"O": 0.96, "Si": 0.0, "Hf": 0.04, "W": 0.0, "Ta": 0.0}, "lowest_empty_state_shares": {"O": 0.4, "Si": 0.0, "Hf": 0.13, "W": 0.45, "Ta": 0.02}, "threshold_shift_V": -0.386, "largest_force_left_eV_per_angstrom": 0.09, "dopants": {"Ta": {"effective_coordination_number": 5.18, "oxygen_bond_angstrom": 1.948, "share_of_its_oxygens_on_Si": 0.42, "share_of_its_oxygens_on_Hf": 0.67}, "W": {"effective_coordination_number": 4.24, "oxygen_bond_angstrom": 1.803, "share_of_its_oxygens_on_Si": 0.22, "share_of_its_oxygens_on_Hf": 0.67}}, "Si_O_Si_bridges": 42, "oxygens_on_one_Si": 12, "O_O_bonds": 0}, "structure_from_the_learned_potentials": {"cell_angstrom": [10.5, 10.5, 28.0], "elements": "O O O Si O Si O Si O O O Si Si O Si O Si O O Si O O O Si Si O O O Si Si O Si O Si O Si O Si O Si O O Si O Si O O O O Si O O O O O O O O O O Si O Si O Si O O O O O Si O O O O O Hf O Hf Hf Hf Hf O O O O Hf O O Hf O O Hf O O Hf O O Hf O O O Hf O O O O Hf O Hf Hf O O O Hf O Hf O Hf O Hf O O Hf O O O O O O O O O O Hf Hf O Hf O Hf O O Hf O O W O O Ta O O Ta O O O O O W O", "tags": "000101100101110000010110110111000110101010011011010010101100001101010001111121112211212122222212221121112121221222111212111222212112112122122112111111111111111", "positions_angstrom": [[5.747, 2.725, 7.434], [1.735, 3.892, 5.465], [0.318, 4.396, 7.612], [6.316, 3.009, 8.902], [6.294, 5.914, 7.294], [4.954, 3.673, 11.395], [1.865, 4.055, 9.711], [0.259, 4.372, 5.984], [9.318, 0.576, 5.203], [4.37, 7.5, 12.803], [5.131, 6.697, 5.198], [9.69, 9.619, 10.476], [0.672, 4.955, 9.055], [0.478, 2.125, 14.812], [8.843, 1.992, 5.864], [10.344, 5.91, 5.581], [7.461, 5.685, 8.396], [9.013, 8.357, 5.843], [1.593, 8.544, 7.567], [6.978, 8.118, 10.279], [6.5, 4.325, 5.243], [5.665, 8.841, 9.613], [9.727, 9.473, 12.168], [5.953, 2.95, 5.845], [1.555, 8.033, 9.093], [6.94, 8.147, 11.899], [3.918, 0.04, 8.43], [9.877, 4.737, 10.013], [1.606, 6.527, 16.085], [4.267, 8.938, 8.8], [9.634, 3.344, 5.374], [9.035, 6.769, 6.045], [1.346, 0.962, 8.236], [2.058, 4.089, 11.316], [5.984, 2.572, 12.008], [6.416, 5.857, 5.664], [0.46, 8.784, 9.979], [2.049, 9.017, 6.085], [6.921, 1.745, 9.729], [10.226, 0.905, 8.266], [7.137, 6.601, 9.695], [4.352, 7.884, 7.537], [3.193, 3.701, 6.193], [1.178, 6.475, 9.03], [8.9, 5.783, 13.81], [0.735, 9.336, 5.227], [3.031, 8.359, 9.703], [5.348, 5.1, 11.968], [9.304, 1.963, 7.432], [7.289, 1.867, 11.328], [8.743, 6.346, 7.618], [9.842, 10.011, 7.54], [2.251, 5.701, 11.664], [4.4, 3.028, 5.28], [8.318, 8.977, 9.917], [3.531, 5.275, 6.674], [5.103, 3.636, 9.774], [3.39, 3.303, 11.761], [7.236, 1.981, 5.528], [2.794, 10.474, 6.192], [9.833, 9.723, 5.94], [7.792, 6.409, 5.09], [9.644, 3.997, 11.444], [8.658, 2.733, 11.421], [3.943, 6.858, 6.3], [9.816, 0.635, 9.843], [7.516, 4.09, 8.713], [8.914, 5.077, 12.368], [2.828, 7.73, 5.487], [3.059, 2.506, 7.315], [2.815, 0.906, 7.545], [7.491, 0.504, 12.137], [1.81, 7.405, 14.722], [4.391, 8.84, 17.3], [6.436, 2.1, 16.591], [1.298, 4.944, 15.838], [0.42, 5.694, 22.48], [0.232, 4.35, 18.004], [5.962, 8.483, 16.156], [0.327, 2.047, 18.64], [2.171, 8.359, 21.375], [7.418, 5.695, 22.48], [1.666, 8.255, 12.449], [7.65, 7.844, 17.074], [7.42, 6.948, 20.896], [1.45, 2.614, 16.94], [9.169, 8.358, 21.378], [6.318, 9.621, 14.61], [7.417, 4.224, 21.092], [5.666, 3.108, 21.382], [0.418, 9.474, 21.092], [9.167, 4.547, 22.907], [7.42, 0.443, 22.486], [7.417, 1.697, 20.904], [7.469, 6.468, 14.041], [0.419, 0.442, 22.486], [5.674, 9.796, 22.907], [2.169, 4.545, 22.909], [9.483, 9.095, 17.265], [2.608, 8.593, 19.277], [7.422, 9.476, 21.089], [2.989, 0.606, 17.615], [5.557, 5.899, 13.786], [5.237, 6.908, 15.458], [5.664, 1.74, 22.858], [9.424, 8.142, 19.064], [2.167, 6.988, 22.847], [0.032, 6.247, 18.916], [5.669, 6.99, 22.85], [3.918, 5.695, 22.478], [3.847, 7.084, 18.693], [3.915, 4.222, 21.09], [9.167, 9.794, 22.91], [9.17, 1.738, 22.858], [1.854, 0.858, 15.997], [2.141, 5.785, 19.182], [7.673, 9.411, 13.236], [2.166, 1.735, 22.861], [7.489, 1.566, 18.359], [5.666, 4.549, 22.904], [4.125, 10.16, 18.85], [3.379, 5.496, 14.07], [9.178, 9.2, 14.809], [2.167, 3.105, 21.385], [0.418, 6.947, 20.895], [3.919, 6.948, 20.894], [2.171, 9.793, 22.905], [8.697, 5.576, 18.936], [9.171, 6.988, 22.852], [3.749, 1.666, 15.184], [5.522, 5.879, 18.504], [0.419, 1.695, 20.903], [2.066, 2.948, 19.305], [4.167, 3.69, 17.098], [9.167, 3.107, 21.384], [2.315, 4.331, 17.817], [3.916, 1.696, 20.903], [5.672, 8.359, 21.376], [5.595, 8.339, 19.343], [3.921, 0.442, 22.485], [3.923, 9.475, 21.091], [9.048, 2.543, 19.357], [7.191, 6.821, 18.804], [0.419, 4.222, 21.093], [9.194, 4.639, 14.927], [4.989, 2.798, 15.822], [0.408, 7.235, 17.008], [0.654, 3.613, 11.993], [10.325, 3.445, 15.899], [5.603, 3.973, 14.634], [8.124, 10.368, 17.809], [0.287, 8.711, 13.735], [9.202, 2.402, 16.949], [2.966, 6.354, 16.945], [1.299, 9.906, 14.746], [10.046, 6.921, 13.756], [5.704, 0.886, 18.877], [2.774, 6.822, 13.028], [0.324, 0.19, 17.471]]}, "structure_after_r2SCAN": {"cell_angstrom": [10.5, 10.5, 28.0], "elements": "O O O Si O Si O Si O O O Si Si O Si O Si O O Si O O O Si Si O O O Si Si O Si O Si O Si O Si O Si O O Si O Si O O O O Si O O O O O O O O O O Si O Si O Si O O O O O Si O O O O O Hf O Hf Hf Hf Hf O O O O Hf O O Hf O O Hf O O Hf O O Hf O O O Hf O O O O Hf O Hf Hf O O O Hf O Hf O Hf O Hf O O Hf O O O O O O O O O O Hf Hf O Hf O Hf O O Hf O O W O O Ta O O Ta O O O O O W O", "tags": "000101100101110000010110110111000110101010011011010010101100001101010001111121112211212122222212221121112121221222111212111222212112112122122112111111111111111", "positions_angstrom": [[5.747, 2.725, 7.434], [1.735, 3.892, 5.465], [0.318, 4.396, 7.612], [6.281, 3.051, 8.909], [6.294, 5.914, 7.294], [4.915, 3.83, 11.382], [1.834, 4.112, 9.731], [0.259, 4.372, 5.984], [9.318, 0.576, 5.203], [4.217, 7.691, 12.676], [5.131, 6.697, 5.198], [9.657, 9.658, 10.456], [0.64, 4.984, 9.048], [0.295, 2.449, 14.798], [8.843, 1.992, 5.864], [10.344, 5.91, 5.581], [7.461, 5.685, 8.396], [9.013, 8.357, 5.843], [1.593, 8.544, 7.567], [6.957, 8.147, 10.25], [6.5, 4.325, 5.243], [5.655, 8.857, 9.573], [9.641, 9.599, 12.14], [5.953, 2.95, 5.845], [1.529, 8.054, 9.095], [6.859, 8.243, 11.864], [3.918, 0.04, 8.43], [9.836, 4.78, 9.992], [1.424, 6.869, 16.055], [4.249, 8.94, 8.791], [9.634, 3.344, 5.374], [9.035, 6.769, 6.045], [1.346, 0.962, 8.236], [2.004, 4.214, 11.335], [5.949, 2.754, 12.031], [6.416, 5.857, 5.664], [0.43, 8.816, 9.972], [2.049, 9.017, 6.085], [6.868, 1.812, 9.778], [10.226, 0.905, 8.266], [7.138, 6.62, 9.69], [4.352, 7.884, 7.537], [3.193, 3.701, 6.193], [1.13, 6.505, 9.012], [8.78, 6.025, 13.746], [0.735, 9.336, 5.227], [3.012, 8.359, 9.7], [5.274, 5.284, 11.917], [9.304, 1.963, 7.432], [7.235, 2.003, 11.366], [8.743, 6.346, 7.618], [9.842, 10.011, 7.54], [2.114, 5.849, 11.636], [4.4, 3.028, 5.28], [8.298, 9.002, 9.895], [3.531, 5.275, 6.674], [5.079, 3.729, 9.761], [3.356, 3.471, 11.783], [7.236, 1.981, 5.528], [2.794, 10.474, 6.192], [9.833, 9.723, 5.94], [7.792, 6.409, 5.09], [9.6, 4.124, 11.461], [8.604, 2.868, 11.476], [3.943, 6.858, 6.3], [9.799, 0.672, 9.836], [7.516, 4.09, 8.713], [8.906, 5.282, 12.328], [2.828, 7.73, 5.487], [3.059, 2.506, 7.315], [2.815, 0.906, 7.545], [7.421, 0.63, 12.156], [1.693, 7.704, 14.68], [4.142, 9.193, 17.24], [6.216, 2.401, 16.556], [1.099, 5.298, 15.797], [0.173, 6.159, 22.442], [0.016, 4.734, 17.955], [5.693, 8.802, 16.074], [0.096, 2.437, 18.618], [1.924, 8.824, 21.337], [7.172, 6.16, 22.442], [1.533, 8.473, 12.406], [7.393, 8.283, 17.021], [7.173, 7.412, 20.858], [1.26, 2.976, 16.928], [8.922, 8.823, 21.34], [6.164, 9.856, 14.51], [7.17, 4.688, 21.054], [5.419, 3.572, 21.344], [0.171, 9.938, 21.054], [8.921, 5.012, 22.869], [7.174, 0.908, 22.448], [7.17, 2.162, 20.866], [7.342, 6.704, 13.944], [0.172, 0.907, 22.448], [5.427, 10.26, 22.87], [1.922, 5.01, 22.872], [9.262, 9.492, 17.19], [2.369, 9.016, 19.239], [7.175, 9.941, 21.051], [2.806, 0.999, 17.562], [5.426, 6.167, 13.702], [5.066, 7.206, 15.352], [5.417, 2.204, 22.821], [9.209, 8.548, 18.998], [1.92, 7.452, 22.81], [-0.191, 6.651, 18.88], [5.422, 7.455, 22.812], [3.671, 6.16, 22.44], [3.601, 7.492, 18.666], [3.669, 4.687, 21.052], [8.92, 10.259, 22.872], [8.924, 2.202, 22.821], [1.639, 1.211, 15.956], [1.904, 6.18, 19.141], [7.564, 9.527, 13.216], [1.919, 2.2, 22.823], [7.273, 1.964, 18.359], [5.419, 5.014, 22.866], [3.919, 10.549, 18.8], [3.221, 5.747, 14.044], [9.057, 9.463, 14.806], [1.92, 3.57, 21.347], [0.172, 7.411, 20.857], [3.672, 7.412, 20.857], [1.924, 10.258, 22.868], [8.46, 6.012, 18.89], [8.924, 7.453, 22.814], [3.549, 2.019, 15.135], [5.301, 6.331, 18.482], [0.172, 2.16, 20.865], [1.826, 3.354, 19.282], [3.972, 4.046, 17.074], [8.92, 3.572, 21.346], [2.107, 4.697, 17.788], [3.669, 2.161, 20.865], [5.425, 8.824, 21.338], [5.356, 8.792, 19.305], [3.674, 0.907, 22.448], [3.677, 9.94, 21.054], [8.824, 2.975, 19.329], [6.97, 7.272, 18.772], [0.172, 4.687, 21.055], [8.992, 4.916, 14.902], [4.781, 3.134, 15.8], [0.224, 7.601, 16.956], [0.604, 3.731, 12.014], [10.141, 3.778, 15.892], [5.43, 4.288, 14.608], [7.968, 10.779, 17.862], [0.193, 8.954, 13.74], [8.999, 2.757, 16.941], [2.779, 6.703, 16.919], [1.169, 10.211, 14.711], [9.915, 7.171, 13.776], [5.484, 1.284, 18.859], [2.621, 7.032, 12.961], [0.129, 0.563, 17.392]]}, "run_times": ["melt and quench of 2 cells with the learned potential PET-MAD, 64 runs (159 atoms): 2,509 to 5,052 s each on 4 vCPUs (AMD EPYC, Intel Xeon).", "r²SCAN relaxation, 128 runs (159 atoms): 104 to 680 s each on 16 vCPUs (AMD EPYC, Intel Xeon).", "HSE06 single point, 4 runs (159 atoms): 399 to 726 s each on 16 vCPUs (AMD EPYC)."]}